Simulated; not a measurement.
{"formula": "Na2UF8", "space_group": "I4/mmm", "property": "infrared spectrum", "method": {"name": "r²SCAN, from the harmonic vibrations at Γ and the Born charges", "program": "dft", "known_error": "In our tests of r²SCAN on 200 measured infrared and Raman lines of 41 crystals, half of the frequencies were within 1.6% and nine in ten within 7%, soft ones worst, but no intensity was compared with a measurement."}, "notes": ["By symmetry, the optical modes are 2A1g + 2B1g + 2B2g + 4Eg, seen in Raman spectra alone; 3A2u + 4Eu, seen in infrared spectra alone; and A1u + A2g + 2B1u + B2u, seen in neither.", "Only a few kinds of bond are examined in naming a mode's motion, so it may also stretch others.", "The lines are at their harmonic, transverse frequencies, and a negative one is imaginary. Stability away from Γ wasn't calculated. Intensities are areas, averaged over directions and for a mole of the formula as it's written. A relative one has the largest as 100, and is null where symmetry forbids the line. Brackets give the direction of the field that is absorbed. Only the main shares of the kinetic energy are given.", "The values leave out spin–orbit coupling.", "The remaining notes are on the crystal's structure and ground state.", "In our tests against measurement, r²SCAN bound uranium's fluorides and chlorides too strongly, by 0.06 to 0.24 eV per atom, and most at its highest valences.", "Where empty 5f levels set the gap, that in r²SCAN can be far narrower than a hybrid functional's, and we haven't tested it against measurement.", "With spin–orbit coupling a gap in r²SCAN is usually too narrow, so it needn't be nearer the real one than the gap without."], "caution": "Some of these results are doubtful; see the notes after them.", "structure": {"cell": {"a": 5.497, "c": 10.466}, "sites": [["Na", "4d", 0, 0.5, 0.25], ["U", "2a", 0, 0, 0], ["F", "16m", 0.2215, 0.2215, 0.1182]], "relaxed_in": "r²SCAN", "starting_structure": "a calculated one from the Materials Project"}, "values": {"infrared_active_lines": 7, "strongest_line_cm-1": 452, "its_intensity_km_per_mol": 955, "total_intensity_km_per_mol": 2273, "highest_polar_longitudinal_frequency_cm-1": 551, "lines": [{"frequency_cm-1": -4, "symmetry": "B1u", "relative_intensity": null, "raman_active": false, "kinetic_energy": "F 100%", "motion": "bends UF₈ groups"}, {"frequency_cm-1": 84, "symmetry": "A2g", "relative_intensity": null, "raman_active": false, "kinetic_energy": "F 100%", "motion": "turns UF₈ groups"}, {"frequency_cm-1": 88, "symmetry": "A1u", "relative_intensity": null, "raman_active": false, "kinetic_energy": "F 100%", "motion": "bends UF₈ groups"}, {"frequency_cm-1": 103, "symmetry": "Eg", "relative_intensity": null, "raman_active": true, "kinetic_energy": "F 95%", "motion": "turns UF₈ groups"}, {"frequency_cm-1": 160, "symmetry": "Eu (⊥ c)", "relative_intensity": 13, "raman_active": false, "kinetic_energy": "Na 85%"}, {"frequency_cm-1": 168, "symmetry": "B1g", "relative_intensity": null, "raman_active": true, "kinetic_energy": "Na 99%"}, {"frequency_cm-1": 175, "symmetry": "Eg", "relative_intensity": null, "raman_active": true, "kinetic_energy": "Na 92%"}, {"frequency_cm-1": 185, "symmetry": "A2u (∥ c)", "relative_intensity": 31, "raman_active": false, "kinetic_energy": "Na 87%"}, {"frequency_cm-1": 229, "symmetry": "B2g", "relative_intensity": null, "raman_active": true, "kinetic_energy": "F 100%", "motion": "bends UF₈ groups"}, {"frequency_cm-1": 257, "symmetry": "A2u (∥ c)", "relative_intensity": 12, "raman_active": false, "kinetic_energy": "F 69%, U 30%", "motion": "bends UF₈ groups"}, {"frequency_cm-1": 259, "symmetry": "Eu (⊥ c)", "relative_intensity": 19, "raman_active": false, "kinetic_energy": "F 80%, U 17%", "motion": "bends UF₈ groups"}, {"frequency_cm-1": 268, "symmetry": "Eg", "relative_intensity": null, "raman_active": true, "kinetic_energy": "F 99%", "motion": "bends UF₈ groups"}, {"frequency_cm-1": 319, "symmetry": "Eu (⊥ c)", "relative_intensity": 17, "raman_active": false, "kinetic_energy": "F 96%", "motion": "bends UF₈ groups"}, {"frequency_cm-1": 349, "symmetry": "A1g", "relative_intensity": null, "raman_active": true, "kinetic_energy": "F 100%", "motion": "bends UF₈ groups"}, {"frequency_cm-1": 350, "symmetry": "B1u", "relative_intensity": null, "raman_active": false, "kinetic_energy": "F 100%", "motion": "stretches U–F antisymmetrically"}, {"frequency_cm-1": 356, "symmetry": "B2u", "relative_intensity": null, "raman_active": false, "kinetic_energy": "F 100%", "motion": "bends UF₈ groups"}, {"frequency_cm-1": 371, "symmetry": "B1g", "relative_intensity": null, "raman_active": true, "kinetic_energy": "F 99%", "motion": "bends UF₈ groups"}, {"frequency_cm-1": 403, "symmetry": "B2g", "relative_intensity": null, "raman_active": true, "kinetic_energy": "F 100%", "motion": "stretches U–F antisymmetrically"}, {"frequency_cm-1": 435, "symmetry": "Eg", "relative_intensity": null, "raman_active": true, "kinetic_energy": "F 98%", "motion": "stretches U–F antisymmetrically"}, {"frequency_cm-1": 452, "symmetry": "Eu (⊥ c)", "relative_intensity": 100, "raman_active": false, "kinetic_energy": "F 87%", "motion": "stretches U–F antisymmetrically"}, {"frequency_cm-1": 478, "symmetry": "A2u (∥ c)", "relative_intensity": 46, "raman_active": false, "kinetic_energy": "F 86%", "motion": "stretches U–F antisymmetrically"}, {"frequency_cm-1": 576, "symmetry": "A1g", "relative_intensity": null, "raman_active": true, "kinetic_energy": "F 100%", "motion": "stretches U–F symmetrically"}]}, "ground_state": {"method": "r²SCAN", "program": "dft", "energy_above_hull_meV_per_atom": 0, "magnetic_order": "none"}, "notes_on_the_results": {"notes": ["The Born charges, as means over directions and each element's atoms, are 1.17 for Na, 5.21 for U and −0.94 for F. A line's dipole needn't follow from the mean Born charges, since their principal values run from −1.83 to −0.45 for F.", "The lowest vibration at Γ, at 4i cm⁻¹, is too near zero to tell whether the crystal would distort."]}, "run_times": {"this_property": ["r²SCAN DFPT Γ-point phonons, permittivity and Born charges with their ground state (11 atoms, 75 k-points): 88 s on 16 vCPUs (AMD EPYC)."]}}